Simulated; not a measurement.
{"formula": "Sc3Pd12Sn", "space_group": "P4/mmm", "property": "orbital make-up of the electronic states", "method": {"name": "r²SCAN, with Löwdin's projections of the states", "program": "our DFT code", "known_error": "In our tests on 61 crystals, our DFT code and VASP agreed within 0.05 eV on a centre and 1 point on a share nine times in ten, but another choice of orbitals often changes a share by 10 to 60% of itself, and typically moves a centre by 0.1 eV, or by 0.3 for an early metal's d and 0.7 for a metal's p."}, "notes": ["Our DFT code projects the states on free atoms' orbitals, made orthogonal by Löwdin's method, and our own script averages over energy, so counts and shares are approximate.", "A shell's centre is the mean energy of the middle 80% of its filled states, over all its element's atoms, and its marks are the means around their 10% and 90% points. Its count includes its share of the bonds, so a formally empty shell has one too.", "Energies are from the Fermi level, and states are counted down to −12 eV, or −17 for Sc 3d, Sn 5s and Sn 5p. A shell may have gaps between its marks, so its centre is a mean and needn't be a level. Weight in a distant band can pull a mark far out, and the centre too.", "Densities of states are of both spins, and are converged to about 5%, except beside narrow peaks and in dips. Those at the Fermi level are averaged over about 0.1 eV, so beside a steep edge they take in its tail.", "The rest of the states lies in shells that aren't named, such as most elements' outer s, or in no orbital, as between the atoms. Most metals' empty p shells aren't projected on, so their neighbours' counts and shares take in part of that weight.", "The d shell of Sc is wide enough to take in part of the neighbours' states, so its weight in the filled states and at the Fermi level can be too high.", "These states are calculated without spin–orbit coupling, which would split Sn 5p."], "structure": {"cell": {"a": 3.985, "c": 15.897}, "sites": [["Sc", "1a", 0, 0, 0], ["Sc", "2g", 0, 0, 0.2486], ["Pd", "1c", 0.5, 0.5, 0], ["Pd", "1d", 0.5, 0.5, 0.5], ["Pd", "2h", 0.5, 0.5, 0.25], ["Pd", "4i", 0, 0.5, 0.1246], ["Pd", "4i", 0, 0.5, 0.3742], ["Sn", "1b", 0, 0, 0.5]], "relaxed_in": "r²SCAN", "starting_structure": "a calculated one from the Alexandria database"}, "values": {"filled_shells": {"Sc 3d": {"electrons_per_atom": 1.7, "centre_eV": -2.55, "lower_mark_eV": -4.5, "upper_mark_eV": -0.5}, "Pd 4d": {"electrons_per_atom": 9.3, "centre_eV": -2.71, "lower_mark_eV": -4.4, "upper_mark_eV": -0.9}, "Sn 5s": {"electrons_per_atom": 1.4, "centre_eV": -7.45, "lower_mark_eV": -9.5, "upper_mark_eV": -0.9}, "Sn 5p": {"electrons_per_atom": 2.4, "centre_eV": -4.29, "lower_mark_eV": -5.8, "upper_mark_eV": -1.3}}, "states_at_the_fermi_level_per_eV_per_atom": 0.52, "mean_states_per_eV_per_atom_in_ranges_from_the_fermi_level": {"−1.5 to 0 eV": 1.08, "−0.3 to 0 eV": 0.83, "0 to 0.3 eV": 0.29, "0 to 1.5 eV": 0.24}, "shares_at_the_fermi_level_percent": {"Pd 4d": 61, "Sc 3d": 12, "Sn 5p": 3, "Sn 5s": 1, "the rest": 22}, "states_at_the_fermi_level_per_eV_per_atom_of_its_element": {"Sc 3d": 0.35, "Pd 4d": 0.43, "Sn 5s": 0.07, "Sn 5p": 0.28}}, "ground_state": {"method": "r²SCAN", "program": "our DFT code", "energy_above_hull_meV_per_atom": 0, "magnetic_order": "none"}, "notes_on_the_results": {"notes": ["Within 1.5 eV of the Fermi level the density of states, per eV and atom and averaged over about 0.1 eV, is highest (1.85) at the lower end of that range. Within 1.5 eV of the Fermi level it is lowest (0.13) at +0.90 eV."]}, "run_times": {"this_property": ["Our DFT code, r²SCAN single point with density of states (16 atoms, 243 k-points, 1,445-point k-mesh for the density of states): 23 s on 16 vCPUs (AMD EPYC)."]}}